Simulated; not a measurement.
{"formula": "CsAgBr2", "space_group": "P4/nmm", "property": "spin–orbit splittings at the band edges", "method": {"name": "r²SCAN with spin–orbit coupling", "program": "dft", "known_error": "In our tests on 11 semiconductors with no atom heavier than tellurium, r²SCAN's split-off energies were typically 5% under the measured ones (in Carrier and Wei, arXiv:cond-mat/0403409), while its gaps are usually too narrow, and its spin splittings have had only one test against measurement (Sakano et al., arXiv:1205.3005)."}, "notes": ["The bands, and so the gap, were made self-consistent with spin–orbit coupling, with no atom moved.", "The crystal has an inversion, which with time reversal keeps every level twofold, so no band's spins are split.", "Coordinates of k are in the reciprocal axes of the conventional cell.", "The remaining notes are on the crystal's structure and ground state.", "r²SCAN+rVV10 puts Cu's and Ag's filled d levels too high, so such a compound's gap is typically 1 to 2 eV too narrow, and can close."], "structure": {"origin_choice": 2, "cell": {"a": 5.232, "c": 10.114}, "sites": [["Cs", "2c", 0.25, 0.25, 0.2875], ["Ag", "2c", 0.25, 0.25, 0.8975], ["Br", "2a", 0.75, 0.25, 0], ["Br", "2c", 0.25, 0.25, 0.6391]], "relaxed_in": "r²SCAN+rVV10", "starting_structure": "a calculated one from the Materials Project"}, "values": {"r²SCAN_gap_without_the_coupling_eV": 2.48, "r²SCAN_gap_with_the_coupling_eV": 2.47, "valence_top_at": "near k = (0.5, 0.5, 0.17)", "conduction_bottom_at": "Γ", "valence_spin_splitting_meV": 0, "valence_spin_splitting_coefficient_α_eV_Å": 0, "conduction_spin_splitting_meV": 0, "conduction_spin_splitting_coefficient_α_eV_Å": 0}, "ground_state": {"method": "r²SCAN+rVV10", "program": "dft", "energy_above_hull_meV_per_atom": 0, "magnetic_order": "none"}, "notes_on_the_results": {"notes": ["Without the coupling, neither edge is a threefold level that lies clear of the other bands, so no split-off energy is given."]}, "run_times": {"this_property": ["r²SCAN single point, 2 runs (8 atoms): 6 s (36 k-points) and 10 s (150 k-points) on 4 vCPUs (AMD EPYC).", "r²SCAN single point with band energies, 2 runs (8 atoms, 36 k-points): 6 s (bands at 9 k-points) and 9 s (bands at 43 k-points) on 4 vCPUs (AMD EPYC).", "r²SCAN+SOC single point with band energies (8 atoms, 36 k-points, with a search for the band edges over many further k-points): 12 s on 16 vCPUs (AMD EPYC).", "Together these used 5.3 vCPU-minutes."]}}